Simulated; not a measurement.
{"formula": "Mg5Zn", "space_group": "P4/mmm", "property": "relaxed structure and formation energy", "method": {"name": "r²SCAN", "program": "dft", "known_error": "On alloys and other crystals with few anions or none in our tests, it missed measured formation enthalpies by 0.05 eV per atom and volumes by 1.5% on average. Its competing phases and elements may have used any of our builds. Put on one zero, their energies agreed within 0.13 meV per atom in nine of ten, but about one magnetic run in fifty ended in another state."}, "notes": ["A learned potential took the relaxation's first steps, and DFT finished it. No distortion of lower symmetry was looked for, except any that an order of spins or orbitals brings, so the crystal may be unstable against one.", "The hull is built from a list of measured and predicted phases of these elements, in the same method. Most of those were relaxed by a learned potential and then loosely by DFT, which in a few left the potential's cell as it was.", "The states at the Fermi level are averaged over about 0.1 eV.", "A label such as Mg1 counts that element's sites, in the structure's order.", "The formation energy is relative to hcp Mg and hcp Zn."], "structure": {"cell": {"a": 3.18, "c": 12.398}, "sites": [["Mg", "1a", 0, 0, 0], ["Mg", "2g", 0, 0, 0.3603], ["Mg", "2h", 0.5, 0.5, 0.1789], ["Zn", "1d", 0.5, 0.5, 0.5]], "relaxed_in": "r²SCAN", "before_relaxation": {"source": "a calculated one from the Alexandria database", "space_group": "P4/mmm", "cell": {"a": 3.169, "c": 12.783}, "sites": [["Mg", "1a", 0, 0, 0], ["Mg", "2g", 0, 0, 0.3604], ["Mg", "2h", 0.5, 0.5, 0.1815], ["Zn", "1d", 0.5, 0.5, 0.5]]}}, "values": {"formation_energy_eV_per_atom": -0.01, "energy_above_hull_meV_per_atom": 32, "cohesive_energy_eV_per_atom": 1.68, "band_gap_eV": 0.0, "states_at_fermi_level_per_eV_per_atom": 0.41, "unenhanced_sommerfeld_coefficient_mJ_per_K2_per_mol_of_atoms": 0.95, "density_g_per_cm3": 2.48, "volume_Å3_per_atom": 20.9, "magnetic_order": "none", "dimensions_of_bonding": 3, "is_polar": false, "nearest_neighbours_Å": {"Mg–Zn": 2.84, "Mg–Mg": 3.16}, "neighbours": {"Mg1": "12 Mg (8 at 3.16 and 4 at 3.18 Å) [cuboctahedron]", "Mg2": "4 Zn at 2.84 Å and 8 Mg at 3.18 Å", "Mg3": "12 Mg (4 at 3.16 and 8 at 3.18 Å) [cuboctahedron]", "Zn": "8 Mg at 2.84 Å and 4 Zn at 3.18 Å [distorted cuboctahedron]"}, "lowest_mixture_of_other_formulas": [{"formula": "Mg", "share_of_atoms": 0.75}, {"formula": "MgZn2", "space_group": "P6_3/mmc", "share_of_atoms": 0.25, "formation_energy_eV_per_atom": -0.165, "structure_is_from": "the Materials Project"}], "energy_above_that_mixture_meV_per_atom": 32}, "notes_on_the_results": {"notes": ["Another structure of this formula, one from the Materials Project in space group P-62m, lies 12 meV per atom above the crystal.", "No moments survive from a start with parallel spins."]}, "run_times": {"relaxation_and_ground_state": ["The learned potential PET-MAD, first guess at the structure, which DFT may not use (6 atoms): 14 s on 4 vCPUs (AMD EPYC).", "r²SCAN single point, 4 runs (6 atoms): from 6 s (256 k-points, light settings) to 11 s (676 k-points) on 4 vCPUs (AMD EPYC), summing to 35 s.", "r²SCAN relaxation (6 atoms, 288 k-points, 7 steps): 15 s on 4 vCPUs (AMD EPYC).", "r²SCAN single point with band energies (6 atoms, 392 k-points, bands at 198 k-points): 16 s on 4 vCPUs (AMD EPYC).", "Together these used 5.3 vCPU-minutes."]}}